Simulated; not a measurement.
{"formula": "K2TeI6", "space_group": "P2_1/c", "property": "infrared spectrum", "method": {"name": "r²SCAN+rVV10, from the harmonic vibrations at Γ and the Born charges, with the response to a field in r²SCAN", "program": "dft", "known_error": "In our tests of r²SCAN on 200 measured infrared and Raman lines of 41 crystals, half of the frequencies were within 1.6% and nine in ten within 7%, soft ones worst, but no intensity was compared with a measurement."}, "notes": ["By symmetry, the optical modes are 12Ag + 12Bg, seen in Raman spectra alone; and 14Au + 13Bu, seen in infrared spectra alone.", "Only a few kinds of bond are examined in naming a mode's motion, so it may also stretch others.", "The lines are at their harmonic, transverse frequencies. Stability away from Γ wasn't calculated. Intensities are areas, averaged over directions and for a mole of the formula as it's written. A relative one has the largest as 100, and is null where symmetry forbids the line. Brackets give the direction of the field that is absorbed. Only the main shares of the kinetic energy are given.", "The values leave out spin–orbit coupling.", "The remaining notes are on the crystal's structure and ground state.", "The gap of a halide in r²SCAN+rVV10 is typically 25 to 35% too narrow, by our tests.", "With spin–orbit coupling a gap in r²SCAN+rVV10 is usually too narrow, so it needn't be nearer the real one than the gap without."], "caution": "Some of these results are doubtful; see the notes after them.", "values": {"infrared_active_lines": 27, "strongest_line_cm-1": 150, "its_intensity_km_per_mol": 223, "total_intensity_km_per_mol": 1045, "highest_polar_longitudinal_frequency_cm-1": 177, "lines": [{"frequency_cm-1": 24, "symmetry": "Au (∥ b)", "relative_intensity": 0, "raman_active": false, "kinetic_energy": "I 78%", "motion": "shifts TeI₆ groups"}, {"frequency_cm-1": 30, "symmetry": "Bu (⊥ b)", "relative_intensity": 1, "raman_active": false, "kinetic_energy": "I 77%, Te 17%", "motion": "shifts TeI₆ groups"}, {"frequency_cm-1": 32, "symmetry": "Ag", "relative_intensity": null, "raman_active": true, "kinetic_energy": "I 86%", "motion": "turns TeI₆ groups"}, {"frequency_cm-1": 33, "symmetry": "Bg", "relative_intensity": null, "raman_active": true, "kinetic_energy": "I 91%", "motion": "turns TeI₆ groups"}, {"frequency_cm-1": 35, "symmetry": "Ag", "relative_intensity": null, "raman_active": true, "kinetic_energy": "I 97%", "motion": "turns TeI₆ groups"}, {"frequency_cm-1": 38, "symmetry": "Bg", "relative_intensity": null, "raman_active": true, "kinetic_energy": "I 96%", "motion": "turns TeI₆ groups"}, {"frequency_cm-1": 40, "symmetry": "Au (∥ b)", "relative_intensity": 0, "raman_active": false, "kinetic_energy": "I 80%"}, {"frequency_cm-1": 42, "symmetry": "Bg", "relative_intensity": null, "raman_active": true, "kinetic_energy": "I 98%", "motion": "turns TeI₆ groups"}, {"frequency_cm-1": 42, "symmetry": "Ag", "relative_intensity": null, "raman_active": true, "kinetic_energy": "I 98%", "motion": "turns TeI₆ groups"}, {"frequency_cm-1": 44, "symmetry": "Bu (⊥ b)", "relative_intensity": 0, "raman_active": false, "kinetic_energy": "I 90%", "motion": "bends TeI₆ groups"}, {"frequency_cm-1": 45, "symmetry": "Au (∥ b)", "relative_intensity": 0, "raman_active": false, "kinetic_energy": "I 81%"}, {"frequency_cm-1": 49, "symmetry": "Au (∥ b)", "relative_intensity": 0, "raman_active": false, "kinetic_energy": "I 92%", "motion": "bends TeI₆ groups"}, {"frequency_cm-1": 49, "symmetry": "Bu (⊥ b)", "relative_intensity": 0, "raman_active": false, "kinetic_energy": "I 98%", "motion": "bends TeI₆ groups"}, {"frequency_cm-1": 54, "symmetry": "Ag", "relative_intensity": null, "raman_active": true, "kinetic_energy": "I 71%, K 29%", "motion": "bends TeI₆ groups"}, {"frequency_cm-1": 54, "symmetry": "Au (∥ b)", "relative_intensity": 1, "raman_active": false, "kinetic_energy": "I 95%", "motion": "bends TeI₆ groups"}, {"frequency_cm-1": 55, "symmetry": "Bu (⊥ b)", "relative_intensity": 4, "raman_active": false, "kinetic_energy": "I 87%", "motion": "bends TeI₆ groups"}, {"frequency_cm-1": 56, "symmetry": "Bg", "relative_intensity": null, "raman_active": true, "kinetic_energy": "I 82%, K 18%", "motion": "bends TeI₆ groups"}, {"frequency_cm-1": 57, "symmetry": "Ag", "relative_intensity": null, "raman_active": true, "kinetic_energy": "I 84%, K 16%", "motion": "bends TeI₆ groups"}, {"frequency_cm-1": 58, "symmetry": "Bg", "relative_intensity": null, "raman_active": true, "kinetic_energy": "I 87%", "motion": "bends TeI₆ groups"}, {"frequency_cm-1": 60, "symmetry": "Au (∥ b)", "relative_intensity": 0, "raman_active": false, "kinetic_energy": "I 73%", "motion": "bends TeI₆ groups"}, {"frequency_cm-1": 60, "symmetry": "Ag", "relative_intensity": null, "raman_active": true, "kinetic_energy": "I 88%", "motion": "bends TeI₆ groups"}, {"frequency_cm-1": 63, "symmetry": "Au (∥ b)", "relative_intensity": 0, "raman_active": false, "kinetic_energy": "I 85%", "motion": "bends TeI₆ groups"}, {"frequency_cm-1": 65, "symmetry": "Bu (⊥ b)", "relative_intensity": 6, "raman_active": false, "kinetic_energy": "I 68%, K 20%", "motion": "bends TeI₆ groups"}, {"frequency_cm-1": 66, "symmetry": "Bu (⊥ b)", "relative_intensity": 2, "raman_active": false, "kinetic_energy": "I 78%", "motion": "bends TeI₆ groups"}, {"frequency_cm-1": 67, "symmetry": "Au (∥ b)", "relative_intensity": 3, "raman_active": false, "kinetic_energy": "I 80%", "motion": "bends TeI₆ groups"}, {"frequency_cm-1": 68, "symmetry": "Bg", "relative_intensity": null, "raman_active": true, "kinetic_energy": "I 99%", "motion": "bends TeI₆ groups"}, {"frequency_cm-1": 70, "symmetry": "Bu (⊥ b)", "relative_intensity": 1, "raman_active": false, "kinetic_energy": "I 87%", "motion": "bends TeI₆ groups"}, {"frequency_cm-1": 87, "symmetry": "Bu (⊥ b)", "relative_intensity": 17, "raman_active": false, "kinetic_energy": "K 69%, I 30%"}, {"frequency_cm-1": 87, "symmetry": "Au (∥ b)", "relative_intensity": 0, "raman_active": false, "kinetic_energy": "K 71%, I 29%"}, {"frequency_cm-1": 89, "symmetry": "Ag", "relative_intensity": null, "raman_active": true, "kinetic_energy": "K 66%, I 34%"}, {"frequency_cm-1": 90, "symmetry": "Bu (⊥ b)", "relative_intensity": 28, "raman_active": false, "kinetic_energy": "K 71%, I 29%"}, {"frequency_cm-1": 90, "symmetry": "Bg", "relative_intensity": null, "raman_active": true, "kinetic_energy": "K 79%, I 21%"}, {"frequency_cm-1": 91, "symmetry": "Au (∥ b)", "relative_intensity": 0, "raman_active": false, "kinetic_energy": "K 69%, I 29%"}, {"frequency_cm-1": 93, "symmetry": "Ag", "relative_intensity": null, "raman_active": true, "kinetic_energy": "K 69%, I 31%"}, {"frequency_cm-1": 97, "symmetry": "Bg", "relative_intensity": null, "raman_active": true, "kinetic_energy": "K 80%, I 20%"}, {"frequency_cm-1": 107, "symmetry": "Ag", "relative_intensity": null, "raman_active": true, "kinetic_energy": "I 93%", "motion": "stretches Te–I antisymmetrically"}, {"frequency_cm-1": 107, "symmetry": "Ag", "relative_intensity": null, "raman_active": true, "kinetic_energy": "I 99%", "motion": "stretches Te–I antisymmetrically"}, {"frequency_cm-1": 108, "symmetry": "Bg", "relative_intensity": null, "raman_active": true, "kinetic_energy": "I 95%", "motion": "stretches Te–I antisymmetrically"}, {"frequency_cm-1": 109, "symmetry": "Au (∥ b)", "relative_intensity": 33, "raman_active": false, "kinetic_energy": "K 81%, I 17%"}, {"frequency_cm-1": 109, "symmetry": "Bu (⊥ b)", "relative_intensity": 32, "raman_active": false, "kinetic_energy": "K 74%, I 20%"}, {"frequency_cm-1": 110, "symmetry": "Ag", "relative_intensity": null, "raman_active": true, "kinetic_energy": "K 78%, I 22%"}, {"frequency_cm-1": 112, "symmetry": "Bg", "relative_intensity": null, "raman_active": true, "kinetic_energy": "I 98%", "motion": "stretches Te–I antisymmetrically"}, {"frequency_cm-1": 115, "symmetry": "Bg", "relative_intensity": null, "raman_active": true, "kinetic_energy": "K 73%, I 27%"}, {"frequency_cm-1": 117, "symmetry": "Bg", "relative_intensity": null, "raman_active": true, "kinetic_energy": "I 86%", "motion": "stretches Te–I symmetrically"}, {"frequency_cm-1": 120, "symmetry": "Ag", "relative_intensity": null, "raman_active": true, "kinetic_energy": "I 97%", "motion": "stretches Te–I symmetrically"}, {"frequency_cm-1": 148, "symmetry": "Bu (⊥ b)", "relative_intensity": 88, "raman_active": false, "kinetic_energy": "Te 73%, I 26%", "motion": "stretches Te–I antisymmetrically"}, {"frequency_cm-1": 150, "symmetry": "Au (∥ b)", "relative_intensity": 100, "raman_active": false, "kinetic_energy": "Te 72%, I 27%", "motion": "stretches Te–I antisymmetrically"}, {"frequency_cm-1": 152, "symmetry": "Bu (⊥ b)", "relative_intensity": 53, "raman_active": false, "kinetic_energy": "Te 69%, I 28%", "motion": "stretches Te–I antisymmetrically"}, {"frequency_cm-1": 154, "symmetry": "Au (∥ b)", "relative_intensity": 12, "raman_active": false, "kinetic_energy": "Te 69%, I 26%", "motion": "stretches Te–I antisymmetrically"}, {"frequency_cm-1": 157, "symmetry": "Au (∥ b)", "relative_intensity": 9, "raman_active": false, "kinetic_energy": "Te 68%, I 29%", "motion": "stretches Te–I antisymmetrically"}, {"frequency_cm-1": 157, "symmetry": "Bu (⊥ b)", "relative_intensity": 76, "raman_active": false, "kinetic_energy": "Te 68%, I 24%", "motion": "stretches Te–I antisymmetrically"}]}, "structure": {"cell": {"a": 7.889, "b": 8.269, "c": 13.759, "beta": 124.45}, "sites": [["K", "4e", 0.2818, 0.0854, 0.7532], ["Te", "2a", 0, 0, 0], ["I", "4e", 0.1636, 0.0047, 0.2533], ["I", "4e", 0.2307, 0.6976, 0.0382], ["I", "4e", 0.3529, 0.1968, 0.0466]], "relaxed_in": "r²SCAN+rVV10", "starting_structure": "a calculated one from the Materials Project"}, "ground_state": {"method": "r²SCAN+rVV10", "program": "dft", "energy_above_hull_meV_per_atom": 0, "magnetic_order": "none"}, "notes_on_the_results": {"notes": ["The second strongest line, at 148 cm⁻¹, is 88% as strong as the strongest, so a small error could make them change places.", "The Born charges, as means over directions and each element's atoms, are 1.24 for K, 4.67 for Te and −1.19 for I. A line's dipole needn't follow from the mean Born charges, since their principal values run from −2.54 to −0.41 for I.", "The remaining notes are on the crystal's structure and ground state.", "Only estimates put some other structures of this formula higher, so one may still be lower. They rest partly on a stored DFT result in the DFT code's r²SCAN, shifted by a fit to the scale of the DFT code's r²SCAN+rVV10, and partly on a structure that a learned potential relaxed, and DFT didn't.", "The ground state's band edges weren't searched for again with spin–orbit coupling, so its gap with that may be too wide."]}, "run_times": {"this_property": ["r²SCAN+rVV10 finite-difference Γ-point phonons with their ground state (18 atoms, 24 k-points): 7.3 min on 16 vCPUs (Intel Xeon).", "r²SCAN DFPT permittivity and Born charges with their ground state (18 atoms, 24 k-points, further k-points of its own for the field's response): 3.3 min on 16 vCPUs (Intel Xeon).", "Together these used 2.8 vCPU-hours."]}}